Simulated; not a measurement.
{"formula": "Cu2MgO4", "space_group": "R3m", "property": "electronic permittivity and Born charges", "method": {"name": "HSE06 perturbation theory, with the ions held, on the structure from r²SCAN, in its magnetic order and averaged over that order's domains", "program": "dft", "known_error": "In our tests of HSE06 on 15 magnetic insulators, beside four in which it gave no value or didn't finish, the electronic permittivity was typically 6% from the measured one, and no crystal's mean error was much over 10%, except in two compounds of Eu, whose values were 20 and 51% too high."}, "notes": ["HSE06, or a U, can also open a gap in a crystal that is really a metal, and an insulator's response then doesn't apply to it.", "The indices and the reflectance, at normal incidence, hold well below the gap and above the vibrations, and the polarisability is by Clausius and Mossotti's relation. A single permittivity is a mean over directions, and the single index and the reflectance follow from the mean electronic permittivity. The principal indices are listed lowest first, and the birefringence is their spread.", "Tensors have x along a and y in the plane of a and b, and a Born tensor is that of the atom at its site's listed position, with a row for each direction of the field. An element's sites are numbered in the structure's order.", "The structure's stability wasn't tested in HSE06.", "The remaining notes are on the crystal's structure and ground state.", "Without a U, r²SCAN can turn an insulating oxide or halide with moments into a metal.", "r²SCAN can give a metal moments that are too large, or that the real one lacks, and can choose the wrong order."], "caution": "Some of these results are doubtful; see the notes after them.", "structure": {"cell": {"a": 5.854, "c": 14.271}, "sites": [["Cu", "3a", 0, 0, 0], ["Cu", "9b", 0.165, 0.835, 0.4535], ["Mg", "3a", 0, 0, 0.2377], ["Mg", "3a", 0, 0, 0.6191], ["O", "3a", 0, 0, 0.3781], ["O", "3a", 0, 0, 0.864], ["O", "9b", 0.1559, 0.8441, 0.7108], ["O", "9b", 0.181, 0.819, 0.1957]], "relaxed_in": "r²SCAN", "starting_structure": "a calculated one from the Materials Project"}, "values": {"electronic_permittivity": 11.0, "refractive_index": 3.31, "principal_refractive_indices": [3.104, 3.415, 3.415], "birefringence": 0.311, "reflectance_below_the_gap": 0.288, "electronic_polarisability_Å3_per_formula_unit": 13.0, "electronic_permittivity_tensor": [[11.7, 0, 0], [0, 11.7, 0], [0, 0, 9.64]], "born_charges_e": [{"site": "Cu1", "mean": 2.14, "tensor": [[1.63, 0, 0], [0, 1.63, 0], [0, 0, 3.17]]}, {"site": "Cu2", "mean": 2.9, "tensor": [[3.19, 0.14, 0.01], [0.14, 3.35, -0.01], [0.31, -0.18, 2.17]]}, {"site": "Mg1", "mean": 2.58, "tensor": [[2.41, 0, 0], [0, 2.41, 0], [0, 0, 2.93]]}, {"site": "Mg2", "mean": 1.96, "tensor": [[1.91, 0, 0], [0, 1.91, 0], [0, 0, 2.07]]}, {"site": "O1", "mean": -1.8, "tensor": [[-1.66, 0, 0], [0, -1.66, 0], [0, 0, -2.08]]}, {"site": "O2", "mean": -3.04, "tensor": [[-1.97, 0, 0], [0, -1.97, 0], [0, 0, -5.16]]}, {"site": "O3", "mean": -1.9, "tensor": [[-2.64, 0.54, 0.55], [0.54, -2.01, -0.32], [1.14, -0.66, -1.06]]}, {"site": "O4", "mean": -1.62, "tensor": [[-1.66, -0.1, 0.49], [-0.1, -1.78, -0.28], [0.37, -0.21, -1.42]]}]}, "ground_state": {"method": "r²SCAN", "program": "dft", "energy_above_hull_meV_per_atom": 74, "magnetic_order": "antiferromagnetic"}, "notes_on_the_results": {"notes": ["The crystal has no gap in r²SCAN, and a separate run found one of 0.89 eV in HSE06.", "Where the gap without exact exchange is narrow or closed, as it is here, HSE06's electronic permittivity can be far off.", "The remaining notes are on the crystal's structure and ground state.", "Another structure of this formula, one from the Materials Project in space group I4_1/a, lies 62 meV per atom below the crystal.", "In its magnetic order, a distortion strains the crystal by up to 1.5% and shifts atoms by up to 0.05 Å, which is averaged out in the structure that is given."]}, "run_times": {"this_property": ["HSE06 single point (28 atoms, 36 k-points, spin-polarised): 2.5 min on 16 vCPUs (Intel Xeon).", "HSE06 DFPT permittivity and Born charges with their ground state (28 atoms, 36 k-points, further k-points of its own for the field's response, spin-polarised): 25 min on 32 vCPUs (Intel Xeon).", "Together these used 14 vCPU-hours."]}}